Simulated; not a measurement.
{"material": "amorphous Ba₀.₈Zr₀.₂O₁.₂ on monolayer WSe₂", "family": "amorphous insulators on monolayer channels", "design": {"channel": "WSe2", "host": "Ba", "guest": "Zr", "share": 0.2, "nitrogen": 0}, "what": "one periodic stack of amorphous Ba₀.₈Zr₀.₂O₁.₂ and monolayer WSe₂, with two interfaces", "formula": "Ba40W12Zr10H8O64Se24", "method": "A stack is periodic, with one perfect trigonal prismatic sheet of 12 formula units between the two faces of a film of the insulator. The film was melted and quenched alone by the learned potential PET-MAD, with every mass set to 25 u, and four hydrogens on each face, which extra anions balance (two H₂O in an oxide). Restraints kept it within 21 Å, the anions apart, and each hydrogen on an anion near its face. That potential, with D3's dispersion, laid the sheet on the film and set the stack's height. Then r²SCAN+rVV10 relaxed its atoms for up to about eight steps at Γ, and r²SCAN at one other k-point lined up the sheet and the film's middle by the potentials at their atoms. The insulator's edges are medians over 6 cells of the glass alone, which PET-MAD quenched and r²SCAN relaxed. They are from PBE0 with 1/ε∞ of exact exchange, in one snapshot of PET-MAD's zero-point and 300 K vibrations. The sheet is cut from the 2H crystal, as r²SCAN+rVV10 relaxes that. Its edges are the free sheet's in HSE06, each moved as spin–orbit coupling moves r²SCAN's. The code is our DFT code, but for the crystal, the spin–orbit shifts and the glass's ε∞, which are VASP's.", "check_against_measurements": {"summary": "This method failed its check, against 20 barriers for holes by photoemission on MoS₂ and WS₂ of one or more layers. A change of insulator was 1.31 eV off (root mean square), where 0.5 was allowed and predicting no change gives 1.28. The values were 1.0 eV off, and the worst, one each of TiO₂ and ZnO, 2.5 eV. Three changes of channel on silica were 0.95 eV off, against 0.57. Six conduction edges by internal photoemission were from 0.4 eV too low to 1.4 eV too high. These figures are from before hydrogen was tethered to the anions in the melt. The channel's gap, which the barrier for electrons subtracts, is unchecked, as are the density, the permittivity and the bonds.", "properties": {}}, "caveats": ["The barriers rest on the dipoles of the film's faces, which the potential and the assumed amount of hydrogen set, and the standard errors leave that out. The potential feels no long-range field, and nothing keeps a film unpolarised. So a stack's barriers are for the film's middle, between faces whose own can differ by 2 eV. An insulator that is grown on a sheet may meet it quite differently, and its screening of the sheet's gap isn't included.", "A stack has a gap if r²SCAN gives it over 0.3 eV at its one k-point. The others are averaged in, and the mean is unsound if they are the majority.", "By our own rule, a cell is partly crystallised if its cations' strongest Bragg peak is over half a perfect crystal's. Glassy ones have 0.15 to 0.4 of it, and some lie between.", "The hybrid's gaps of these glasses can miss those of real films by about 2 eV either way. Silica's is 9.9 eV against a measured 8.9 (Afanas'ev and Stesmans, 2000).", "The quick quench leaves defects in some films, such as molecules of water, or silicon with under four anions."], "this_stack": {"electron_barrier_ev": 2.441, "hole_barrier_ev": 0.003, "r2scan_gap_at_one_k_point_ev": 0.559}, "mean_of_all_stacks": {"electron_barrier_ev": 2.661, "hole_barrier_ev": -0.219, "percent_with_a_gap": 62.5}, "partly_crystallised": false, "strongest_bragg_peak_of_the_cations": 0.408, "closest_pair_across_without_hydrogen": {"atoms": "Se–O", "angstrom": 2.89}, "hydrogens_on_no_anion": 0, "oxygens_with_two_or_more_hydrogens": 0, "quench_ps": 15.0, "structure_from_learned_potential": {"lattice_angstrom": [[11.424, 0.0, 0.0], [-5.712, 9.894, 0.0], [0.0, 0.0, 28.074]], "sites_fractional": [["W", 0.1678, 0.6422, 0.0604], ["Se", 0.8362, 0.3092, 0.0017], ["Se", 0.8367, 0.3088, 0.1199], ["W", 0.3369, 0.9772, 0.0602], ["Se", 0.0015, 0.6412, 0.0011], ["Se", 0.0035, 0.6428, 0.1203], ["W", 0.1693, 0.1428, 0.0606], ["Se", 0.8355, 0.809, 0.0017], ["Se", 0.8361, 0.8084, 0.1194], ["W", 0.3377, 0.477, 0.0608], ["Se", 0.0011, 0.1406, 0.0017], ["Se", 0.0034, 0.1429, 0.1195], ["W", 0.5047, 0.809, 0.0604], ["Se", 0.17, 0.4754, 0.0022], ["Se", 0.1691, 0.4759, 0.1196], ["W", 0.5019, 0.3086, 0.0613], ["Se", 0.1685, 0.9757, 0.0012], ["Se", 0.1699, 0.9759, 0.1193], ["W", 0.6681, 0.6429, 0.061], ["Se", 0.3364, 0.3094, 0.0022], ["Se", 0.3352, 0.3093, 0.1202], ["W", 0.8353, 0.9758, 0.0611], ["Se", 0.5037, 0.6424, 0.001], ["Se", 0.5023, 0.6429, 0.1205], ["W", 0.6693, 0.1423, 0.0609], ["Se", 0.3369, 0.8095, 0.0014], ["Se", 0.3369, 0.8088, 0.1179], ["W", 0.8377, 0.4763, 0.0612], ["Se", 0.5039, 0.1443, 0.0015], ["Se", 0.5023, 0.142, 0.1201], ["W", 0.003, 0.8079, 0.0606], ["Se", 0.6701, 0.4757, 0.0032], ["Se", 0.6693, 0.4759, 0.1198], ["W", 0.0022, 0.3082, 0.0607], ["Se", 0.6702, 0.9767, 0.0014], ["Se", 0.6689, 0.9756, 0.1202], ["Ba", 0.6387, 0.666, 0.5477], ["O", 0.7409, 0.4432, 0.6639], ["O", 0.6213, 0.5106, 0.8903], ["O", 0.8048, 0.2304, 0.6096], ["O", 0.4277, 0.6806, 0.563], ["Ba", 0.7277, 0.38, 0.3571], ["Ba", 0.1707, 0.0082, 0.5596], ["Ba", 0.0921, 0.3278, 0.4213], ["O", 0.4061, 0.1537, 0.6583], ["O", 0.661, 0.6094, 0.4552], ["Ba", 0.0526, 0.4316, 0.8872], ["O", 0.5154, 0.235, 0.8404], ["Zr", 0.0053, 0.7867, 0.3123], ["O", 0.5049, 0.9878, 0.7489], ["O", 0.2575, 0.4877, 0.8363], ["Ba", 0.1421, 0.3679, 0.7562], ["O", 0.8103, 0.0265, 0.8864], ["Ba", 0.6758, 0.7583, 0.8561], ["O", 0.4656, 0.7277, 0.3697], ["O", 0.9277, 0.8861, 0.8424], ["Ba", 0.9969, 0.7074, 0.8292], ["O", 0.0279, 0.7797, 0.2363], ["Ba", 0.3629, 0.129, 0.7683], ["O", 0.1086, 0.9973, 0.3115], ["O", 0.3417, 0.9466, 0.5426], ["Ba", 0.9088, 0.9123, 0.7507], ["O", 0.9326, 0.0543, 0.4135], ["O", 0.8914, 0.4303, 0.434], ["O", 0.4468, 0.6546, 0.725], ["Ba", 0.7099, 0.1016, 0.812], ["O", 0.6838, 0.9125, 0.4586], ["Zr", 0.4228, 0.0596, 0.4779], ["Zr", 0.6832, 0.4166, 0.8313], ["O", 0.5526, 0.4518, 0.3237], ["Ba", 0.3502, 0.5225, 0.3188], ["Ba", 0.856, 0.3403, 0.5227], ["Ba", 0.9899, 0.97, 0.225], ["O", 0.0766, 0.4509, 0.5733], ["Ba", 0.7333, 0.1393, 0.4213], ["O", 0.7412, 0.1493, 0.3336], ["O", 0.3754, 0.3497, 0.6052], ["O", 0.8429, 0.4323, 0.8602], ["O", 0.7942, 0.5387, 0.5646], ["Zr", 0.5445, 0.8572, 0.7142], ["Ba", 0.0167, 0.4893, 0.2595], ["O", 0.9358, 0.2085, 0.2348], ["O", 0.7788, 0.9209, 0.5529], ["O", 0.327, 0.1636, 0.4902], ["O", 0.7262, 0.3728, 0.7624], ["O", 0.2896, 0.6133, 0.2376], ["O", 0.0658, 0.5639, 0.768], ["O", 0.677, 0.8752, 0.771], ["Ba", 0.434, 0.9329, 0.3535], ["O", 0.9775, 0.7665, 0.3869], ["Ba", 0.7079, 0.5778, 0.2545], ["Ba", 0.2699, 0.8413, 0.2321], ["O", 0.3041, 0.4697, 0.4629], ["O", 0.6903, 0.968, 0.6687], ["O", 0.392, 0.8118, 0.6587], ["O", 0.9676, 0.1926, 0.503], ["Ba", 0.8846, 0.6534, 0.4714], ["Ba", 0.7196, 0.7807, 0.3802], ["O", 0.2097, 0.128, 0.8419], ["O", 0.2409, 0.2675, 0.3707], ["O", 0.3216, 0.8795, 0.4407], ["Ba", 0.5699, 0.9542, 0.5809], ["O", 0.9142, 0.3219, 0.707], ["Ba", 0.6155, 0.5471, 0.7196], ["Ba", 0.1401, 0.0164, 0.4105], ["Ba", 0.3542, 0.2006, 0.2985], ["O", 0.0953, 0.2391, 0.9053], ["Ba", 0.5652, 0.3051, 0.5865], ["Ba", 0.327, 0.7228, 0.8061], ["O", 0.0954, 0.4342, 0.3368], ["O", 0.7451, 0.3719, 0.2311], ["O", 0.0457, 0.7938, 0.6098], ["O", 0.4436, 0.0429, 0.2722], ["Ba", 0.651, 0.1882, 0.6881], ["Ba", 0.4539, 0.3796, 0.4262], ["Zr", 0.0205, 0.0898, 0.8575], ["O", 0.9701, 0.15, 0.7992], ["Zr", 0.909, 0.4968, 0.7245], ["Zr", 0.8723, 0.9957, 0.4874], ["Ba", 0.3455, 0.3595, 0.8791], ["Zr", 0.8655, 0.6279, 0.6297], ["Ba", 0.2066, 0.7074, 0.5787], ["O", 0.1791, 0.7171, 0.8887], ["Zr", 0.9833, 0.3584, 0.6365], ["Ba", 0.8897, 0.9825, 0.6305], ["O", 0.0251, 0.5534, 0.6567], ["Ba", 0.3225, 0.9958, 0.8793], ["Zr", 0.2774, 0.227, 0.6642], ["Ba", 0.6798, 0.123, 0.2478], ["O", 0.5077, 0.1561, 0.4124], ["O", 0.7442, 0.705, 0.6377], ["O", 0.119, 0.045, 0.6843], ["O", 0.8862, 0.5732, 0.3087], ["O", 0.9939, 0.9151, 0.4925], ["O", 0.7119, 0.5931, 0.8027], ["O", 0.2224, 0.8864, 0.795], ["Ba", 0.9965, 0.1604, 0.3222], ["Ba", 0.1128, 0.6306, 0.3898], ["Ba", 0.4354, 0.7252, 0.4615], ["O", 0.3491, 0.3369, 0.721], ["O", 0.119, 0.2929, 0.6479], ["O", 0.1831, 0.7719, 0.3173], ["Ba", 0.19, 0.8426, 0.6945], ["O", 0.8323, 0.8086, 0.2937], ["Ba", 0.3512, 0.5667, 0.6452], ["O", 0.5059, 0.9095, 0.867], ["O", 0.1968, 0.2276, 0.2381], ["O", 0.9195, 0.6822, 0.7129], ["Ba", 0.2192, 0.3578, 0.54], ["O", 0.6039, 0.1472, 0.5119], ["H", 0.3105, 0.5874, 0.2076], ["H", 0.2328, 0.2871, 0.2112], ["H", 0.7332, 0.364, 0.197], ["H", 0.0272, 0.2368, 0.2244], ["H", 0.2261, 0.7209, 0.9176], ["H", 0.5504, 0.9269, 0.8974], ["H", 0.6413, 0.4923, 0.9218], ["H", 0.8098, 0.0577, 0.9182]]}, "structure_after_r2scan": {"lattice_angstrom": [[11.424, 0.0, 0.0], [-5.712, 9.894, 0.0], [0.0, 0.0, 28.074]], "sites_fractional": [["W", 0.1481, 0.5853, 0.0578], ["Se", 0.816, 0.2529, 0.9972], ["Se", 0.8165, 0.2519, 0.1166], ["W", 0.316, 0.9197, 0.0571], ["Se", 0.9823, 0.585, 0.9976], ["Se", 0.9818, 0.5856, 0.1176], ["W", 0.1479, 0.0854, 0.0565], ["Se", 0.8158, 0.7522, 0.9975], ["Se", 0.8157, 0.7517, 0.1169], ["W", 0.3148, 0.4192, 0.057], ["Se", 0.9817, 0.0859, 0.9966], ["Se", 0.9829, 0.0876, 0.1157], ["W", 0.4828, 0.7521, 0.0577], ["Se", 0.1486, 0.42, 0.9973], ["Se", 0.1483, 0.4181, 0.117], ["W", 0.4821, 0.2518, 0.0571], ["Se", 0.1481, 0.9179, 0.9974], ["Se", 0.1485, 0.9193, 0.1164], ["W", 0.6486, 0.5853, 0.057], ["Se", 0.315, 0.2517, 0.9975], ["Se", 0.3148, 0.2518, 0.1162], ["W", 0.8161, 0.919, 0.0572], ["Se", 0.4826, 0.5864, 0.9976], ["Se", 0.4817, 0.5844, 0.1169], ["W", 0.6495, 0.0854, 0.0571], ["Se", 0.3161, 0.7516, 0.9983], ["Se", 0.3159, 0.7525, 0.1165], ["W", 0.8163, 0.4191, 0.0574], ["Se", 0.4831, 0.0857, 0.9975], ["Se", 0.4831, 0.086, 0.1168], ["W", 0.982, 0.7512, 0.0573], ["Se", 0.6496, 0.4182, 0.9979], ["Se", 0.6478, 0.4186, 0.1164], ["W", 0.9829, 0.2529, 0.0565], ["Se", 0.6488, 0.9177, 0.9978], ["Se", 0.6498, 0.9195, 0.1171], ["Ba", 0.6534, 0.6858, 0.5463], ["O", 0.752, 0.4654, 0.6704], ["O", 0.6169, 0.5351, 0.8962], ["O", 0.8168, 0.2557, 0.6119], ["O", 0.4368, 0.6946, 0.5617], ["Ba", 0.7362, 0.3982, 0.3636], ["Ba", 0.1746, 0.0281, 0.5596], ["Ba", 0.0936, 0.338, 0.4222], ["O", 0.4092, 0.1685, 0.6606], ["O", 0.674, 0.6188, 0.4547], ["Ba", 0.0486, 0.4447, 0.8749], ["O", 0.5099, 0.2635, 0.8443], ["Zr", 0.007, 0.7911, 0.3128], ["O", 0.5073, 0.0057, 0.7479], ["O", 0.2752, 0.5125, 0.8371], ["Ba", 0.1541, 0.384, 0.7561], ["O", 0.8043, 0.0467, 0.8904], ["Ba", 0.669, 0.7789, 0.8537], ["O", 0.4726, 0.7473, 0.3708], ["O", 0.9267, 0.9092, 0.8477], ["Ba", 0.9966, 0.7273, 0.8315], ["O", 0.0277, 0.782, 0.2348], ["Ba", 0.3733, 0.1553, 0.7679], ["O", 0.1102, 0.0025, 0.3091], ["O", 0.3475, 0.9666, 0.5428], ["Ba", 0.9281, 0.931, 0.7546], ["O", 0.931, 0.0625, 0.4142], ["O", 0.9099, 0.4456, 0.4361], ["O", 0.4518, 0.676, 0.7272], ["Ba", 0.7141, 0.1201, 0.8095], ["O", 0.6874, 0.9228, 0.465], ["Zr", 0.4273, 0.0765, 0.4781], ["Zr", 0.6841, 0.44, 0.8356], ["O", 0.5547, 0.4599, 0.325], ["Ba", 0.3571, 0.5367, 0.3208], ["Ba", 0.8667, 0.3576, 0.5254], ["Ba", 0.9876, 0.972, 0.2278], ["O", 0.0865, 0.4741, 0.5763], ["Ba", 0.7349, 0.1475, 0.4245], ["O", 0.7442, 0.169, 0.335], ["O", 0.3794, 0.3593, 0.6043], ["O", 0.8391, 0.4713, 0.8726], ["O", 0.8026, 0.5536, 0.5675], ["Zr", 0.5486, 0.877, 0.7131], ["Ba", 0.0216, 0.4978, 0.2599], ["O", 0.9365, 0.2084, 0.2321], ["O", 0.7998, 0.94, 0.5558], ["O", 0.3318, 0.1802, 0.4898], ["O", 0.7366, 0.3887, 0.7703], ["O", 0.2948, 0.6229, 0.2367], ["O", 0.0605, 0.5656, 0.7786], ["O", 0.693, 0.9037, 0.7683], ["Ba", 0.4403, 0.9523, 0.3534], ["O", 0.9827, 0.7737, 0.3859], ["Ba", 0.7106, 0.5783, 0.2559], ["Ba", 0.2715, 0.8487, 0.2317], ["O", 0.3079, 0.4879, 0.4606], ["O", 0.6885, 0.9839, 0.6653], ["O", 0.3953, 0.8266, 0.6587], ["O", 0.9785, 0.2082, 0.5039], ["Ba", 0.8988, 0.6666, 0.4726], ["Ba", 0.7255, 0.7924, 0.3829], ["O", 0.2038, 0.1496, 0.842], ["O", 0.2414, 0.274, 0.3697], ["O", 0.3254, 0.8973, 0.4403], ["Ba", 0.5837, 0.9721, 0.5784], ["O", 0.9223, 0.3403, 0.7099], ["Ba", 0.6257, 0.5724, 0.7221], ["Ba", 0.1437, 0.026, 0.4104], ["Ba", 0.3563, 0.2115, 0.2989], ["O", 0.0945, 0.2553, 0.9132], ["Ba", 0.5678, 0.3159, 0.5863], ["Ba", 0.3267, 0.7419, 0.8036], ["O", 0.102, 0.4434, 0.3362], ["O", 0.7596, 0.3839, 0.2255], ["O", 0.0506, 0.8145, 0.6138], ["O", 0.4458, 0.0538, 0.27], ["Ba", 0.6605, 0.2092, 0.6878], ["Ba", 0.4556, 0.3922, 0.4255], ["Zr", 0.0186, 0.1113, 0.8623], ["O", 0.9758, 0.193, 0.8087], ["Zr", 0.9154, 0.5141, 0.7294], ["Zr", 0.8821, 0.0108, 0.4887], ["Ba", 0.3513, 0.3794, 0.8815], ["Zr", 0.8731, 0.6417, 0.6318], ["Ba", 0.2195, 0.7321, 0.5826], ["O", 0.1792, 0.7288, 0.889], ["Zr", 0.995, 0.3826, 0.6396], ["Ba", 0.8944, 0.9906, 0.6351], ["O", 0.0306, 0.5746, 0.6612], ["Ba", 0.3176, 0.0136, 0.8769], ["Zr", 0.2851, 0.2471, 0.6651], ["Ba", 0.6863, 0.137, 0.2503], ["O", 0.513, 0.1733, 0.4128], ["O", 0.7509, 0.7176, 0.6408], ["O", 0.128, 0.0709, 0.6908], ["O", 0.8888, 0.5783, 0.3084], ["O", 0.0006, 0.9267, 0.4913], ["O", 0.7156, 0.6148, 0.8062], ["O", 0.225, 0.91, 0.7963], ["Ba", 0.0012, 0.1741, 0.3228], ["Ba", 0.1258, 0.6429, 0.3895], ["Ba", 0.4365, 0.7422, 0.4634], ["O", 0.3649, 0.3613, 0.7207], ["O", 0.1354, 0.3226, 0.6517], ["O", 0.1863, 0.7797, 0.3154], ["Ba", 0.2002, 0.8697, 0.6948], ["O", 0.8339, 0.8112, 0.2946], ["Ba", 0.37, 0.5856, 0.6451], ["O", 0.5038, 0.9274, 0.866], ["O", 0.1992, 0.2376, 0.2363], ["O", 0.9326, 0.7032, 0.722], ["Ba", 0.2304, 0.385, 0.5405], ["O", 0.6112, 0.1641, 0.5111], ["H", 0.3248, 0.5983, 0.2083], ["H", 0.234, 0.3046, 0.2114], ["H", 0.7477, 0.3757, 0.1915], ["H", 0.0306, 0.2389, 0.2247], ["H", 0.2516, 0.7349, 0.9085], ["H", 0.5637, 0.9551, 0.8932], ["H", 0.6823, 0.5456, 0.9199], ["H", 0.8119, 0.1008, 0.9178]]}, "definitions": "The barrier for holes is the channel's valence edge less the insulator's, and that for electrons is the insulator's conduction edge less the channel's. By our own rule, the glass's valence edge passes over one filled level for every 20 anions, which in oxides usually puts it 0.2 to 0.7 eV under the highest, and with nitrogen can put it further. Its conduction edge passes over up to as many empty levels that are spread over fewer than ten atoms.", "run_times": ["r²SCAN and HSE06 on the channel in our DFT code, 2 runs (3 to 12 atoms): 24 to 45 s each on 16 vCPUs (AMD EPYC, Intel Xeon).", "melt, quench and vibrations of the glass with PET-MAD, 6 runs (88 atoms): 732 to 1,873 s each on 4 vCPUs (AMD EPYC, Intel Xeon).", "r²SCAN relaxation of the glass in our DFT code, 6 runs (88 atoms): 224 to 3,549 s each on 16 vCPUs (AMD EPYC, Intel Xeon).", "levels of the glass in our DFT code, once with HSE06 and twice with dielectric-dependent PBE0, 6 runs (88 atoms): 292 to 3,812 s each on 16 vCPUs (AMD EPYC, Intel Xeon).", "melt and quench of the film with PET-MAD, 16 runs (122 atoms): 1,256 to 3,727 s each on 4 vCPUs (AMD EPYC).", "relaxation of the sheet on the film with PET-MAD and D3, 16 runs (158 atoms): 261 to 761 s each on 4 vCPUs (AMD EPYC, Intel Xeon).", "r²SCAN+rVV10 relaxation of the stack in our DFT code, 16 runs (158 atoms): 106 to 368 s each on 16 vCPUs (AMD EPYC, Intel Xeon)."]}